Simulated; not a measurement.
{"formula": "YAgS2", "space_group": "P-42_1m", "property": "elastic stiffness", "method": {"name": "r²SCAN, from the stresses under strains of about 1% with the atoms relaxed, at 0 K", "program": "dft", "known_error": "In our tests of r²SCAN on semiconductors and insulators without moments, the bulk modulus was typically 6% from the measured one (167 crystals), and the shear modulus 4%, mostly too high (57)."}, "notes": ["The constants are the independent ones, in Voigt's notation, with x along a and y in the plane of a and b.", "The first three moduli are a polycrystal's, as Hill's means of Reuss's and Voigt's bounds, and they give the sound speeds and the Debye temperature. The hydrostatic bulk modulus is a single crystal's, in the limit of zero pressure. The minimum conductivity is Cahill's estimate of what vibrations alone would carry in the same solid fully disordered, at high temperature, and isn't the crystal's.", "An elastically stable crystal can still have unstable vibrations.", "The remaining notes are on the crystal's structure and ground state.", "r²SCAN puts Cu's and Ag's filled d levels too high, so such a compound's gap is typically 0.6 to 1.1 eV too narrow, and can close."], "values": {"bulk_modulus_GPa": 70.8, "shear_modulus_GPa": 32.6, "young_modulus_GPa": 84.8, "poisson_ratio": 0.3, "elastically_stable": true, "elastic_constants_GPa": {"C11": 111, "C12": 58.4, "C13": 50.2, "C33": 100, "C44": 32.3, "C66": 47.5}, "density_g_per_cm3": 4.94, "hydrostatic_bulk_modulus_GPa": 70.6, "bulk_modulus_bounds_GPa": [70.6, 71.1], "shear_modulus_bounds_GPa": [31.9, 33.3], "universal_anisotropy_index": 0.22, "bulk_over_shear_modulus": 2.17, "young_moduli_along_x_y_z_GPa": [73.0, 73.0, 70.3], "linear_compressibilities_along_x_y_z_per_TPa": [4.19, 4.19, 5.79], "longitudinal_sound_speed_km_per_s": 4.81, "transverse_sound_speed_km_per_s": 2.57, "mean_sound_speed_km_per_s": 2.87, "debye_temperature_K": 305, "minimum_lattice_thermal_conductivity_W_per_m_K": 0.71}, "structure": {"cell": {"a": 6.545, "c": 4.093}, "sites": [["Ag", "2a", 0, 0, 0], ["Y", "2c", 0, 0.5, 0.2335], ["S", "4e", 0.2004, 0.7004, 0.7352]], "relaxed_in": "r²SCAN", "starting_structure": "a calculated one from the Open Quantum Materials Database"}, "ground_state": {"method": "r²SCAN", "program": "dft", "energy_above_hull_meV_per_atom": 0, "magnetic_order": "none"}, "run_times": {"this_property": ["r²SCAN relaxation in a fixed cell for the elastic constants, 3 runs (8 atoms, 175 k-points): from 11 s (3 steps) to 16 s (5 steps) on 16 vCPUs (AMD EPYC), summing to 41 s.", "r²SCAN relaxation in a fixed cell for the elastic constants, 2 runs (8 atoms, 175 k-points): 16 s (3 steps) and 30 s (4 steps) on 4 vCPUs (AMD EPYC).", "Together these used 14 vCPU-minutes."]}}